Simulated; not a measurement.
{"formula": "K3Ce2PuSe6", "space_group": "C2/m", "property": "band gap", "method": {"name": "HSE06, without phonons or spin–orbit coupling", "program": "dft", "known_error": "We have no test on such magnets, and in our tests on four magnetic dioxides of actinides HSE06 missed the measured gap by 0.3 eV on average."}, "notes": ["The least direct gap is taken within one spin.", "Spin–orbit coupling, which is left out, splits a partly filled f shell, and may change this gap markedly.", "Coordinates of k are in the reciprocal axes of the conventional cell.", "The remaining notes are on the crystal's structure and ground state.", "r²SCAN leaves the 4f electron of trivalent Ce at the Fermi level, which can make an insulator a metal. A partly filled 4f shell has several states in r²SCAN, and a calculation can end in one that is up to 0.1 eV per atom above the lowest.", "A partly filled 5f shell has several states in r²SCAN, and a calculation can end in one that is up to 0.1 eV per atom above the lowest, with another gap and another ranking of the magnetic orders.", "r²SCAN puts the filled 5f levels of plutonium too high and the empty ones too low, so the real gap may be much wider than r²SCAN's.", "r²SCAN+rVV10 can choose the wrong magnetic order, or give one to a crystal that really has none."], "caution": "The crystal's structure or ground state is in some doubt; see the notes after the results.", "structure": {"cell": {"a": 7.535, "b": 13.013, "c": 7.934, "beta": 108.44}, "sites": [["K", "2a", 0, 0, 0], ["K", "4g", 0, 0.3323, 0], ["Ce", "4h", 0, 0.1665, 0.5], ["Pu", "2d", 0, 0.5, 0.5], ["Se", "4i", 0.2414, 0, 0.7129], ["Se", "8j", 0.2356, 0.3355, 0.7125]], "relaxed_in": "r²SCAN+rVV10", "starting_structure": "a calculated one from the Alexandria database"}, "values": {"band_gap_eV": 2.41, "gap_type": "indirect", "valence_top_at": "Γ", "conduction_bottom_at": "zone-boundary point k = (0.5, 0.5, −0.5)", "least_direct_gap_eV": 2.83, "least_direct_gap_at": "Γ", "band_gap_with_spin_orbit_eV": null}, "ground_state": {"method": "r²SCAN+rVV10", "program": "dft", "energy_above_hull_meV_per_atom": 0, "band_gap_eV": 0.41, "band_gap_with_spin_orbit_eV": 0.49, "magnetic_order": "ferromagnetic", "kind_of_order_is_decided_in_this_method": false}, "notes_on_the_results": {"notes": ["Both edges belong to the majority spin.", "HSE06 with spin–orbit coupling isn't set up here for magnets. The change that the coupling makes in r²SCAN+rVV10 would leave a gap of 2.48 eV, but what it does to this partly filled shell there needn't hold in HSE06.", "The remaining notes are on the crystal's structure and ground state.", "The ground state's moments on plutonium are the spins alone, without the orbital moments that spin–orbit coupling brings. The real moments on plutonium, and their order, may be quite different, or they may vanish.", "The magnetic order is undecided, since the lowest states are too close to rank with confidence."]}, "run_times": {"this_property": ["HSE06 single point with band energies, 2 runs (12 atoms, 3×3×3 k-mesh, bands at 7 k-points, spin-polarised): 6.9 to 7.8 min each on 16 vCPUs (AMD EPYC).", "PBEsol+U single point, 2 runs (12 atoms, 8 k-points, spin-polarised): 47 s to 5.5 min each on 4 vCPUs (Intel Xeon).", "PBEsol+U search for the lowest filling of the orbitals (12 atoms, 8 k-points, spin-polarised, light settings): 7.1 min on 4 vCPUs (Intel Xeon).", "Together these used 4.8 vCPU-hours."]}}